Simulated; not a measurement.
{"formula": "PbNpO2(TeO3)2", "space_group": "C2/m", "property": "refractive index and optical absorption", "method": {"name": "r²SCAN+rVV10 by independent particles, moved to HSE06's gap, without excitons, local fields, phonons or spin–orbit coupling", "program": "dft", "known_error": "We have no test on magnets, and in our tests on 54 other crystals with direct gaps over 1.2 eV, it missed the refractive index measured below the gap by 3% on average."}, "notes": ["Spin–orbit coupling, which is left out, splits a partly filled f shell, and may change the gap and this spectrum markedly.", "The onsets share the error of HSE06's gap. We have no test on such magnets, and in our tests on four magnetic dioxides of actinides HSE06 missed the measured gap by 0.3 eV on average.", "The remaining notes are on the crystal's structure and ground state.", "A partly filled 5f shell has several states in r²SCAN, and a calculation can end in one that is up to 0.1 eV per atom above the lowest, with another gap and another ranking of the magnetic orders.", "The ground state's moments on neptunium are the spins alone, without the orbital moments that spin–orbit coupling brings. The real moments on neptunium, and their order, may be quite different, or they may vanish.", "r²SCAN puts the filled 5f levels of neptunium too high and the empty ones too low, so the real gap may be much wider than r²SCAN's, as it was by 1.5 to 2 eV in our tests of three dioxides.", "With spin–orbit coupling a gap in r²SCAN+rVV10 is usually too narrow, so it needn't be nearer the real one than the gap without.", "r²SCAN+rVV10 can choose the wrong magnetic order, or give one to a crystal that really has none."], "caution": "The crystal's structure or ground state is in some doubt; see the notes after the results.", "values": {"refractive_index_at_long_wavelengths": 2.09, "electronic_permittivity": 4.38, "refractive_index_at_589_nm": 2.15, "refractive_index_at_589_nm_by_polarisation": {"at 49° from a": 2.08, "along b": 2.15, "at 28° from c": 2.23}, "birefringence_at_long_wavelengths": 0.153, "birefringence_at_589_nm": 0.152, "abbe_number": 24, "onset_of_direct_absorption_at_1_per_μm_eV": 3.58, "onset_above_band_gap_eV": 0.56, "onset_of_direct_absorption_at_10_per_μm_eV": 4.49, "direct_absorption_at_589_nm_per_μm": 0, "efficiency_of_an_ideal_solar_cell_0.5_μm_thick_by_direct_absorption_percent": 1.0}, "structure": {"cell": {"a": 13.11, "b": 5.739, "c": 5.438, "beta": 111.16}, "sites": [["Pb", "2a", 0, 0, 0], ["Np", "2d", 0, 0.5, 0.5], ["Te", "4i", 0.2138, 0, 0.7217], ["O", "4i", 0.1814, 0, 0.3628], ["O", "4i", 0.4322, 0, 0.7341], ["O", "8j", 0.1122, 0.2291, 0.7487]], "relaxed_in": "r²SCAN+rVV10", "starting_structure": "a calculated one from the Alexandria database"}, "ground_state": {"method": "r²SCAN+rVV10", "program": "dft", "energy_above_hull_meV_per_atom": 39, "magnetic_order": "antiferromagnetic", "kind_of_order_is_decided_in_this_method": false}, "notes_on_the_results": {"notes": ["Every transition is moved up by 1.48 eV, which makes the least direct gap 3.06 eV, as in HSE06. The band gap in HSE06 is 3.02 eV, and without phonons nothing is absorbed between the two.", "The transition across r²SCAN+rVV10's least direct gap is forbidden or nearly so: its Kane energy 2|p|²/m is under 0.01 eV. No transition at that point up to 3.0 eV higher has a mean Kane energy of 1 eV.", "Direct absorption that is under 1 per μm, but can still matter in a thick piece, begins at the least direct gap of 3.06 eV.", "The polarisations' onsets lie close together: their spread, from where one reaches 1 per μm to where all do, is 0.08 eV.", "Up to 10 eV, the mean ε₂, smoothed by 0.1 eV, has peaks of 0.82 at 3.8 eV and 6.5 at 7.5 eV.", "Sunlight (AM1.5G) offers 1.7 mA/cm² above the band gap of 3.02 eV, of which a film 500 nm thick on a mirror, with no reflection at its front, absorbs 0.4. With only the radiative loss of a perfect absorber with that gap, a film's efficiency would be 1.0%.", "In a magnet one shift for all transitions is crude, and those within an ion's own shell, which colour many such crystals, are missing. Local fields would lower the index and the absorption most for light polarised perpendicular to its layers. In our tests on four layered semiconductors, that index less the one within the layers was 0.2 to 0.6 too high, so a large birefringence may be half the real one, and a small one many times too small or of the wrong sign. With Pb and Np, spin–orbit coupling could lower the edge by anything from almost nothing to about 1.2 eV, and no value from this spectrum is corrected for that. If p, d or f levels of Pb, Np and Te form a band edge, spin–orbit coupling mixes them, which can brighten a weak or forbidden transition, though not one that parity forbids. r²SCAN+rVV10 misplaces the f levels of Np, so the transitions from or to them are unreliable.", "The remaining notes are on the crystal's structure and ground state.", "The magnetic order is undecided, since the lowest states are too close to rank with confidence."]}, "run_times": {"this_property": ["HSE06 single point with band energies, 2 runs (24 atoms, 24 k-points, bands at 7 k-points, spin-polarised): 9.8 to 11 min each on 16 vCPUs (Intel Xeon).", "PBEsol+U single point, 2 runs (24 atoms, 8 k-points, spin-polarised): 29 to 34 s each on 4 vCPUs (Intel Xeon).", "PBEsol+U search for the lowest filling of the orbitals (24 atoms, 8 k-points, spin-polarised, light settings): 95 s on 4 vCPUs (Intel Xeon).", "r²SCAN+rVV10 single point with independent-particle optics, 2 runs (24 atoms, 120 k-points, spin-polarised): 1.7 min (1 k-point for the optics, 60 empty bands) and 28 min (103 empty bands, k·p interpolation between the k-points) on 16 vCPUs (Intel Xeon).", "Together these used 13 vCPU-hours."]}}